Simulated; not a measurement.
{"series": "A free film of monoclinic (P2₁/c) HfO2 with (-111) faces, 6 layers of cations thick, at its crystal's own lattice, with both faces ended alike", "what_changes": "the ending", "about": "These values are gathered from the members' own records, and the series may have further members that aren't given here. A pair of members is compared in the methods that have both. The methods disagree on it if two put it in opposite orders, each by more than any stated margin, and it's otherwise too close to tell if one is within that margin. Signs are counted likewise. A percentage is null where the mean size is within the margin. Agreement between methods doesn't show that they're right.", "quantities": [{"quantity": "the film's gap, in eV", "methods_and_checks": [{"for": ["bare"], "about": "Single points, in VASP unless another code is named, on r²SCAN+rVV10 structures that the learned potential PET-MAD searched, at 0 K with static nuclei. One-shot HSE06 is HSE06's energy and levels on r²SCAN+rVV10's orbitals, without self-consistency. The crystals' ionisation energies in HSE06, one-shot or self-consistent, against 9 from photoemission on oxides and GaN: 7% off on average (our mark is 10%), and 3 are too large in size; the changes between them are 71% off (mark 50%), and 24 of 27 go the right way. This missed our marks. A search with twice the effort, from another seed, found a lower form, by over 0.02 J/m², in 0 of 40 bare films that keep their phase. The largest gain was 0.00 J/m², or 0% of their mean surface energy. The records give the forms so found, but a film with no such start may have missed as much. One-shot gaps are wider than self-consistent ones by 10% in TiO2, 32% in CeO2, and within 5% of them in our other compounds that had both."}, {"for": ["2 × (H2O taken up) on each face"], "about": "Single points, in VASP unless another code is named, on r²SCAN+rVV10 structures that the learned potential PET-MAD searched, at 0 K with static nuclei. One-shot HSE06 is HSE06's energy and levels on r²SCAN+rVV10's orbitals, without self-consistency. The crystals' ionisation energies in HSE06, one-shot or self-consistent, against 9 from photoemission on oxides and GaN: 7% off on average (our mark is 10%), and 3 are too large in size; the changes between them are 71% off (mark 50%), and 24 of 27 go the right way. This missed our marks. A search with twice the effort, from another seed, found a lower form, by over 0.02 J/m², in 3 of 34 films with an ending or moved ions that keep their phase. The largest gain was 0.09 J/m², or 8% of their mean surface energy. The records give the forms so found, but a film with no such start may have missed as much. With hydrogen on the faces, the levels depend on which of several nearly tied arrangements is lowest. In 33 of our first 94 watered films with several forms, those within 0.1 eV of each other differed by over 0.5 eV in the vacuum's step, and by up to 1.9 eV, or 30% of an ionisation energy. One-shot gaps are wider than self-consistent ones by 10% in TiO2, 32% in CeO2, and within 5% of them in our other compounds that had both."}], "members": [{"member": "bare", "r²SCAN+rVV10": 4.19, "one-shot HSE06": 5.41}, {"member": "2 × (H2O taken up) on each face", "r²SCAN+rVV10": 4.61, "one-shot HSE06": 5.81}], "agreement": {"margin": 0.05, "one-shot HSE06 against r²SCAN+rVV10": {"on_each_member's_sign": {"agree": 2, "disagree": 0}, "on_each_pair's_order": {"agree": 1, "disagree": 0}, "mean_difference": 1.21, "mean_absolute_difference_as_percent_of_the_mean_size": 27.5, "mean_absolute_difference_in_changes_between_members_as_percent_of_their_mean_size": 4.8}}}, {"quantity": "the crystal's ionisation energy through the film's faces, as their mean, in eV", "methods_and_checks": [{"for": ["bare"], "about": "Single points, in VASP unless another code is named, on r²SCAN+rVV10 structures that the learned potential PET-MAD searched, at 0 K with static nuclei. One-shot HSE06 is HSE06's energy and levels on r²SCAN+rVV10's orbitals, without self-consistency. The crystals' ionisation energies in HSE06, one-shot or self-consistent, against 9 from photoemission on oxides and GaN: 7% off on average (our mark is 10%), and 3 are too large in size; the changes between them are 71% off (mark 50%), and 24 of 27 go the right way. This missed our marks. A search with twice the effort, from another seed, found a lower form, by over 0.02 J/m², in 0 of 40 bare films that keep their phase. The largest gain was 0.00 J/m², or 0% of their mean surface energy. The records give the forms so found, but a film with no such start may have missed as much. One-shot gaps are wider than self-consistent ones by 10% in TiO2, 32% in CeO2, and within 5% of them in our other compounds that had both."}, {"for": ["2 × (H2O taken up) on each face"], "about": "Single points, in VASP unless another code is named, on r²SCAN+rVV10 structures that the learned potential PET-MAD searched, at 0 K with static nuclei. One-shot HSE06 is HSE06's energy and levels on r²SCAN+rVV10's orbitals, without self-consistency. The crystals' ionisation energies in HSE06, one-shot or self-consistent, against 9 from photoemission on oxides and GaN: 7% off on average (our mark is 10%), and 3 are too large in size; the changes between them are 71% off (mark 50%), and 24 of 27 go the right way. This missed our marks. A search with twice the effort, from another seed, found a lower form, by over 0.02 J/m², in 3 of 34 films with an ending or moved ions that keep their phase. The largest gain was 0.09 J/m², or 8% of their mean surface energy. The records give the forms so found, but a film with no such start may have missed as much. With hydrogen on the faces, the levels depend on which of several nearly tied arrangements is lowest. In 33 of our first 94 watered films with several forms, those within 0.1 eV of each other differed by over 0.5 eV in the vacuum's step, and by up to 1.9 eV, or 30% of an ionisation energy. One-shot gaps are wider than self-consistent ones by 10% in TiO2, 32% in CeO2, and within 5% of them in our other compounds that had both."}], "members": [{"member": "bare", "r²SCAN+rVV10": 7.29, "one-shot HSE06": 8.02}, {"member": "2 × (H2O taken up) on each face", "r²SCAN+rVV10": 6.51, "one-shot HSE06": 7.24}], "agreement": {"margin": 0.05, "one-shot HSE06 against r²SCAN+rVV10": {"on_each_member's_sign": {"agree": 2, "disagree": 0}, "on_each_pair's_order": {"agree": 1, "disagree": 0}, "mean_difference": 0.73, "mean_absolute_difference_as_percent_of_the_mean_size": 10.6, "mean_absolute_difference_in_changes_between_members_as_percent_of_their_mean_size": 0.0}}}, {"quantity": "the mean surface stress, in N/m", "methods_and_checks": [{"for": ["bare"], "about": "Single points, in VASP unless another code is named, on r²SCAN+rVV10 structures that the learned potential PET-MAD searched, at 0 K with static nuclei. One-shot HSE06 is HSE06's energy and levels on r²SCAN+rVV10's orbitals, without self-consistency. It hasn't been checked against measurements. A search with twice the effort, from another seed, found a lower form, by over 0.02 J/m², in 0 of 40 bare films that keep their phase. The largest gain was 0.00 J/m², or 0% of their mean surface energy. The records give the forms so found, but a film with no such start may have missed as much."}, {"for": ["2 × (H2O taken up) on each face"], "about": "Single points, in VASP unless another code is named, on r²SCAN+rVV10 structures that the learned potential PET-MAD searched, at 0 K with static nuclei. One-shot HSE06 is HSE06's energy and levels on r²SCAN+rVV10's orbitals, without self-consistency. It hasn't been checked against measurements. A search with twice the effort, from another seed, found a lower form, by over 0.02 J/m², in 3 of 34 films with an ending or moved ions that keep their phase. The largest gain was 0.09 J/m², or 8% of their mean surface energy. The records give the forms so found, but a film with no such start may have missed as much."}], "members": [{"member": "bare", "r²SCAN+rVV10": 3.15}, {"member": "2 × (H2O taken up) on each face", "r²SCAN+rVV10": 1.95}]}]}